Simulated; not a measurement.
{"formula": "C2H5AgN2O5", "space_group": "P2_1/c", "property": "surface energy and band edges", "of": {"face": "(1 0 0)", "termination": "H (out of CH2), with H at 0.10 Å, H at 0.54 Å, C at 0.68 Å, N at 1.27 Å, O at 1.35 Å, CH (out of CH2) at 1.73 Å and H at 2.01 Å beneath it as cut"}, "method": {"name": "r²SCAN+rVV10 on a slab, with HSE06 for the band edges that are marked so", "program": "dft", "known_error": "In our tests on ten faces, ionisation energies were on average 0.4 eV off in HSE06 and 0.8 in r²SCAN, and up to 1.1 and 1.7 too low (MgO), and seven faces' affinities 0.3 and 0.4 eV off on average, and up to 0.9 and 1.2; the surface energy is untested."}, "notes": ["The band edges are the crystal's own, and leave out the face's states in the gap.", "Layers, chains or molecules can stay where the learned potential left them, with forces under the limit, so the outer atoms' moves are unsure.", "The cut isn't flat, but goes round some atoms.", "The slab is bare and stoichiometric. A learned potential (PET-OMat) chose its cut and starting positions, from which r²SCAN+rVV10 relaxed it, with its middle held. A reconstruction may have been missed.", "The remaining notes are on the crystal's structure and ground state.", "r²SCAN+rVV10 puts Cu's and Ag's filled d levels too high, so such a compound's gap is typically 0.8 to 1.5 eV too narrow, and can close."], "caution": "Some of these results are doubtful; see the notes after them.", "structure": {"cell": {"a": 5.503, "b": 19.049, "c": 5.261, "beta": 100.06}, "sites": [["Ag", "4e", 0.1722, 0.0168, 0.3527], ["C", "4e", 0.3403, 0.5729, 0.3658], ["C", "4e", 0.4668, 0.1142, 0.9558], ["O", "4e", 0.0244, 0.1389, 0.581], ["O", "4e", 0.1331, 0.5642, 0.4298], ["O", "4e", 0.1932, 0.7083, 0.1964], ["O", "4e", 0.208, 0.211, 0.358], ["O", "4e", 0.4093, 0.547, 0.1686], ["N", "4e", 0.0131, 0.1867, 0.4139], ["N", "4e", 0.4249, 0.6594, 0.7233], ["H", "4e", 0.339, 0.7025, 0.6302], ["H", "4e", 0.2888, 0.6347, 0.8031], ["H", "4e", 0.3406, 0.0772, 0.8421], ["H", "4e", 0.3593, 0.1467, 0.0657], ["H", "4e", 0.4401, 0.1771, 0.6273]], "relaxed_in": "r²SCAN+rVV10", "starting_structure": "a measured one from the Crystallography Open Database", "slab": {"atoms": 180, "thickness_A": 16.3, "surface_cell": {"a": 5.26, "b": 19.05, "gamma": 90.0}}}, "values": {"surface_energy_J_per_m2": 0.5, "ionisation_energy_eV": 4.76, "electron_affinity_eV": 1.91, "ionisation_energy_hse06_eV": 5.54, "electron_affinity_hse06_eV": 1.41, "gap_at_face_eV": 2.52, "filled_surface_states_above_valence_top_eV": 0.13, "empty_surface_states_below_conduction_bottom_eV": 0.2, "tensile_surface_stress_averaged_over_directions_N_per_m": 0.2, "outer_atoms_move_out_from_slab_middle_A": {"H": -0.01}}, "ground_state": {"method": "r²SCAN+rVV10", "program": "dft", "energy_above_hull_meV_per_atom": 376, "magnetic_order": "none"}, "notes_on_the_results": {"notes": ["Relaxed in a learned potential, the crystal itself gains a little by distorting, which may have lowered this surface energy by up to 0.02 J/m².", "The cut breaks 4.0 Ag–O (2.39 Å) bonds per nm², besides 4.0 H···O (1.85 Å) hydrogen bonds, for the two new faces together.", "The remaining notes are on the crystal's structure and ground state.", "Its volume ends 6% smaller than in the measured structure from which it began. The calculation leaves out thermal and zero-point expansion."]}, "run_times": {"this_property": ["The learned potential PET-OMat, first guess at the structure, which DFT may not use (60 atoms): 37 s on 4 vCPUs (AMD EPYC).", "The learned potential PET-OMat, screening and relaxations of candidate slabs, 6 runs: from 13 s (at most 128 atoms) to 36 min (at most 200 atoms, 8 faces) on 16 vCPUs (AMD EPYC), summing to 86 min.", "r²SCAN+rVV10 relaxation in a fixed cell, 8 runs (cell with vacuum): from 36 s (60 atoms, 12 k-points, 7 steps) to 12 min (300 atoms, 3 k-points, 19 steps) on 16 vCPUs, summing to 23 min.", "r²SCAN+rVV10 single point, 15 runs: from 12 s (60 atoms, 9 k-points, cell with vacuum) to 3.0 min (300 atoms, 3 k-points, cell with vacuum) on 16 vCPUs, summing to 13 min.", "r²SCAN+rVV10 single point with band energies, 6 runs: from 12 s (60 atoms, 20 k-points, bands at 1 k-point) to 8.2 min (300 atoms, 3 k-points, bands at 11 k-points, cell with vacuum) on 16 vCPUs (Intel Xeon), summing to 16 min.", "HSE06 single point with band energies (60 atoms, 20 k-points, bands at 2 k-points): 29 s on 32 vCPUs (AMD EPYC).", "HSE06 single point, 3 runs (cell with vacuum): from 38 s (60 atoms, 9 k-points) to 5.2 min (120 atoms, 3 k-points) on 16 vCPUs, summing to 7.5 min.", "Together these used 39 vCPU-hours.", "These runs were for 4 cuts of its faces together."]}}